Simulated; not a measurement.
{"formula": "Sr3MgCoO6", "space_group": "C2/c", "property": "relaxed structure and formation energy", "method": {"name": "r²SCAN+U (U = 2.3 eV on Co)", "program": "dft", "known_error": "On oxides and halides with a U in our tests, it missed measured formation enthalpies by 0.03 eV per atom and volumes by 1% on average. Its competing phases and elements may have used any of our builds. Put on one zero, their energies agreed within 0.13 meV per atom in nine of ten, but about one magnetic run in fifty ended in another state."}, "notes": ["A learned potential took the relaxation's first steps, and DFT finished it. No distortion of lower symmetry was looked for, except any that an order of spins or orbitals brings, so the crystal may be unstable against one.", "The hull is built from a list of measured and predicted phases of these elements, in the same method. Most of those were relaxed by a learned potential and then loosely by DFT, which in a few left the potential's cell as it was.", "The energies of the metals with a U, and of O₂, F₂ and Cl₂, each have a shift that is fitted to measured formation enthalpies.", "A label such as Sr1 counts that element's sites, in the structure's order.", "The crystal's structure is within 0.1 Å of space group R-3c.", "The formation energy is relative to fcc Sr (ferromagnetic in r²SCAN, unlike the real metal; the moments lower that metal by about 8 meV per Sr atom), hcp Mg, Co's fitted energy and O₂'s fitted energy.", "Our list of phases has no other structure of this formula, so none was compared.", "In our tests on oxides, the gap in r²SCAN with a U missed measured ones by 0.5 eV on average, and was about as often too wide as too narrow.", "r²SCAN+U can choose the wrong magnetic order, or give one to a crystal that really has none.", "With a U, an order of the d orbitals can distort a crystal far more than it really does."], "caution": "Some of these results are doubtful; see the notes after them.", "structure": {"cell": {"a": 9.005, "b": 9.539, "c": 6.595, "beta": 94.61}, "sites": [["Sr", "4e", 0, 0.1153, 0.25], ["Sr", "8f", 0.1832, 0.4325, 0.3844], ["Mg", "4e", 0, 0.7488, 0.25], ["Co", "4c", 0.25, 0.25, 0], ["O", "8f", 0.0681, 0.3442, 0.038], ["O", "8f", 0.13, 0.0935, 0.9116], ["O", "8f", 0.223, 0.3138, 0.722]], "relaxed_in": "r²SCAN+U (U = 2.3 eV on Co)", "before_relaxation": {"source": "a guess, made by putting other elements into another crystal's structure, and relaxing or resizing it with learned potentials", "space_group": "R-3c", "cell": {"a": 9.544, "c": 10.713}, "sites": [["Sr", "18e", 0.3665, 0, 0.25], ["Mg", "6a", 0, 0, 0.25], ["Co", "6b", 0, 0, 0], ["O", "36f", 0.021, 0.1674, 0.3903]]}}, "values": {"formation_energy_eV_per_atom": -2.587, "energy_above_hull_meV_per_atom": 0, "band_gap_eV": 1.93, "gap_is_direct": false, "least_direct_gap_eV": 2.04, "density_g_per_cm3": 5.2, "volume_Å3_per_atom": 12.83, "magnetic_order": "ferromagnetic", "kind_of_order_is_decided_in_this_method": false, "net_moment_μB_per_formula_unit": 1.0, "dimensions_of_bonding": 3, "is_polar": false, "nearest_neighbours_Å": {"Co–O": 1.9, "Mg–O": 2.12, "Sr–O": 2.5}, "neighbours": {"Sr1 and Sr2": "8 O at 2.50 to 2.69 Å", "Mg": "6 O (2 at 2.12 and 4 at 2.14 Å) [distorted MgO₆ trigonal prism]", "Co": "6 O (2 at 1.90, 2 at 1.91 and 2 at 1.93 Å) [CoO₆ octahedron, angles 86 to 94°]", "O1, O2 and O3": "1 Co at 1.90 to 1.93 Å, 1 Mg at 2.12 to 2.14 Å and 4 Sr at 2.50 to 2.69 Å"}, "shortest_distances_of_other_pairs_Å": {"Mg–Co": 2.68, "Sr–Co": 3.17, "Sr–Mg": 3.49, "Sr–Sr": 3.52}, "lowest_mixture_of_other_formulas": [{"formula": "Sr6Co5O15", "space_group": "R3", "share_of_atoms": 0.473, "formation_energy_eV_per_atom": -2.112, "structure_is_from": "the Materials Project"}, {"formula": "SrO", "space_group": "Fm-3m", "share_of_atoms": 0.291, "formation_energy_eV_per_atom": -3.05, "structure_is_from": "the Materials Project"}, {"formula": "MgO", "space_group": "Fm-3m", "share_of_atoms": 0.182, "formation_energy_eV_per_atom": -3.047, "structure_is_from": "the Materials Project"}, {"formula": "SrO2", "space_group": "C2/c", "share_of_atoms": 0.054, "formation_energy_eV_per_atom": -2.196, "structure_is_from": "OQMD"}], "energy_above_that_mixture_meV_per_atom": -28}, "notes_on_the_results": {"notes": ["Another state ties with parallel spins, which are shown by convention.", "The lowest orders that were compared lie within 1 meV per magnetic atom of each other, so in this method the crystal would order only below about 10 K, if at all, unless other pairs of spins couple more strongly.", "The crystal's relaxation began in space group R-3c with 22 atoms in the primitive cell, and didn't keep that symmetry.", "Through its 8 O, each Sr shares faces with 4 Sr and 2 Co, edges with 4 Sr and 3 Mg, and corners with 4 Sr, 2 Mg and 2 Co. Through its 6 O, Mg shares faces with 2 Co, edges with 9 Sr, and corners with 6 Sr. Through its 6 O, Co shares faces with 6 Sr and 2 Mg, and corners with 6 Sr.", "The SrO₂ in the mixture lies 9 meV per atom below a measured form, which is in space group I4/mmm (COD 1010114).", "The magnetic order is undecided, since the lowest states are too close to rank with confidence.", "The gap depends on the order: in r²SCAN+U and on the same k-points, another state, with opposed spins and no net moment, has a gap that is 0.15 eV wider.", "Occupations of the d shells' natural orbitals, out of 1 for each spin, with U = 2.3 eV on Co: Co, majority 1.00 × 3, 0.56 × 2 and minority 1.00 × 2, 0.44, 0.39, 0.17.", "The electrons with a U may settle in several states, and this is the lowest that a search found in this cell. The orbitals with a U have less symmetry than the starting structure, and the atoms were free to follow.", "The band gap is indirect, from the zone-boundary point k = (0, 1, 0) to a point near k = (0.35, 0, −0.48). Both edges of the gap belong to the minority spin. The least direct gap within one spin lies at a point near k = (0.4, 0.24, 0.47). Here k is in the reciprocal axes of the conventional cell."]}, "run_times": {"relaxation_and_ground_state": ["The learned potential PET-OMat, first guess at the structure, which DFT may not use (22 atoms): 13 s on 4 vCPUs (AMD EPYC).", "r²SCAN+U single point, 14 runs (22 atoms): from 11 s (36 k-points, light settings) to 38 s (36 k-points, spin-polarised) on 4 vCPUs (AMD EPYC), summing to 6.1 min.", "r²SCAN+U single point, 17 runs (spin-polarised): from 11 s (22 atoms, 48 k-points, light settings) to 63 s (44 atoms, 54 k-points, light settings) on 16 vCPUs (AMD EPYC), summing to 7.8 min.", "r²SCAN+U search for the lowest filling of the orbitals, 3 runs (22 atoms, spin-polarised, light settings): from 19 s (12 k-points) to 8.9 min (3×3×3 k-mesh) on 4 vCPUs (AMD EPYC), summing to 12 min.", "r²SCAN+U relaxation, 4 runs (22 atoms, spin-polarised): from 24 s (54 k-points, 5 steps) to 33 s (128 k-points, 2 steps) on 16 vCPUs (AMD EPYC), summing to 1.8 min.", "r²SCAN+U single point with band energies, 3 runs (22 atoms, 128 k-points, spin-polarised): from 25 s (bands at 30 k-points) to 34 s (bands at 57 k-points) on 16 vCPUs (AMD EPYC), summing to 93 s.", "Together these used 4.2 vCPU-hours."]}}